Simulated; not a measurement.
{"formula": "Mg8Rh2Pt", "space_group": "C2/m", "property": "Bader charges", "method": {"name": "r²SCAN, with Bader's analysis of the density", "program": "our DFT code", "known_error": "In our tests on over 100 crystals, our DFT code's and VASP's mean charges of an element differed by 0.01 e in the median, and by about 0.3 e at most, in perchlorates, where our DFT code's match a calculation with all the electrons."}, "notes": ["Sites are numbered by element in the order of the structure's list, and are given only where an element's atoms differ by 0.05 e or more.", "A Bader charge is not an oxidation state: in a salt it's usually smaller, and in an alloy it also counts how the atoms share the space.", "Our own script averages the atoms' charges, and gives any maximum of the density on a bond between two like atoms of a non-metal or metalloid to those atoms.", "Electrons between the atoms, as in an electride, count as an atom's unless the density has a maximum there.", "The values leave out spin–orbit coupling."], "structure": {"cell": {"a": 14.073, "b": 4.457, "c": 6.797, "beta": 115.76}, "sites": [["Mg", "4i", 0.1201, 0, 0.4429], ["Mg", "4i", 0.1721, 0, 0.9129], ["Mg", "4i", 0.3442, 0, 0.7893], ["Mg", "4i", 0.4676, 0, 0.2684], ["Rh", "4i", 0.2946, 0, 0.348], ["Pt", "2a", 0, 0, 0]], "relaxed_in": "r²SCAN", "starting_structure": "a calculated one from the Alexandria database"}, "values": {"mean_charges_e": {"Mg": 1.48, "Rh": -3.89, "Pt": -4.04}, "charges_of_unlike_sites_e": {"Mg1": 1.5, "Mg2": 1.48, "Mg3": 1.51, "Mg4": 1.43}, "mean_basin_volumes_Å3": {"Mg": 6.7, "Rh": 44.9, "Pt": 48.4}}, "ground_state": {"method": "r²SCAN", "program": "our DFT code", "energy_above_hull_meV_per_atom": 35, "magnetic_order": "none"}, "run_times": {"this_property": ["Our DFT code, r²SCAN single point with Bader charges (11 atoms, 480 k-points): 14 s on 16 vCPUs (AMD EPYC)."]}}